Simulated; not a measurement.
{"formula": "Na2LuMoO4(PO4)", "space_group": "Ibca", "property": "point defect", "of": {"defect": "F on O's site", "site": ["O", "16f", 0.0387, 0.1296, 0.7701]}, "method": {"name": "HSE06 supercell at one k-point, with the atoms held where r²SCAN left them after a search in PBEsol, and corrected for its size, with a higher spin's energy counted from its closed shell's by a second code", "program": "VASP 6.6.1, with our DFT code for the band gap and the permittivities, our DFT code for the energy of a higher spin against its closed shell, and pydefect 0.10.1 for the correction", "known_error": "Twenty donors' levels were 0.13 eV from measured ones on average, but the eight deeper than 0.1 eV were 0.3 off and the worst 1.2. None of those checks against measurement had a state whose energy was counted from its closed shell's by a second code, as one is here."}, "notes": ["In such a compound of Mo, HSE06's gap may be too wide as well as too narrow, and the levels' depths err with it.", "The remaining notes are on the crystal's structure and ground state.", "In a wide-gap oxide of Ti, V, Nb, Ta, Mo or W, the gap in r²SCAN is typically 0 to 15% below the measured edge of absorption, by our tests."], "caution": "Some of these results are doubtful; see the notes after them.", "structure": {"cell": {"a": 6.772, "b": 11.962, "c": 17.936}, "sites": [["Na", "16f", 0.0077, 0.0588, 0.1536], ["Lu", "8d", 0.25, 0.3207, 0], ["Mo", "8e", 0, 0.25, 0.3239], ["P", "8d", 0.25, 0.0676, 0], ["O", "16f", 0.0387, 0.1296, 0.7701], ["O", "16f", 0.0728, 0.1482, 0.0069], ["O", "16f", 0.214, 0.2278, 0.3802], ["O", "16f", 0.2402, 0.009, 0.5684]], "relaxed_in": "r²SCAN", "starting_structure": "a calculated one from the Materials Project"}, "values": {"host_band_gap_eV": 5.71, "stable_charges": null, "transition_levels": [{"charges": "+1/0", "above_valence_band_eV": 3.95, "below_conduction_band_eV": 1.77}, {"charges": "0/-1", "above_valence_band_eV": null, "below_conduction_band_eV": null}]}, "ground_state": {"method": "r²SCAN", "program": "our DFT code", "energy_above_hull_meV_per_atom": 19, "magnetic_order": "none"}, "notes_on_the_results": {"notes": ["Charges from +1 to −1 were calculated, in a supercell of 104 atoms whose images lie 11.3 Å apart. There, at one mean-value k-point, away from Γ, VASP relaxed 13 defect structures with PBEsol, and then, with r²SCAN, the best at each charge that the defect held. A relaxation stops, often at its first step in the second functional, once it is predicted to gain under 4 meV more in the first or 8 meV in the second, and that gain is counted. One that runs out of steps may have up to 50 meV left. The size correction (after Kumagai and Oba) uses a static permittivity of 6 to 26 by axis. Of three sites it is on the one that is lowest at a charge of +1, by 0.56 and 0.84 eV in PBEsol. Its other charges were started only there, and on another site its levels may differ. Of the four sites that O has, only three were calculated.", "VASP then ran HSE06 on three of the defect's structures and on the perfect cell, with the atoms held. Those are the states that were stable in r²SCAN or might become so, and the hybrid hasn't tested any other charge. The valence-band top is the perfect cell's highest level, moved by r²SCAN's step from its k-point to the true top, and the gap of 5.7 eV is HSE06's by our DFT code.", "The study in r²SCAN has these doubts. At a charge of −1, but for the move of the conduction-band bottom to HSE06's, electrons are bound hardly more deeply than in the perfect crystal, if at all, and may lie on the host. So that charge isn't counted. Whether a charge more negative than 0 is stable isn't known, since that turns on an energy that this method can't give. The hybrid ran only on its structures, so a level beside a charge of −1 isn't settled here either.", "As the Fermi level rises through the gap, the defect's charge seems to go from +1 to 0, then −1. (+1/0) lies 3.95 eV above the valence-band top and 1.77 eV below the conduction-band bottom. (0/−1) isn't settled, and came out 4.88 eV above the valence-band top and 0.84 eV below the conduction-band bottom.", "Counting from the valence-band top, the study from r²SCAN's energies, in the same gap, has (+1/0) at 3.97 eV; (0/−1) at 5.00 eV. Not all of that study's levels are settled.", "At a charge of +1, it has 1 Mo at 1.90 Å and 1 Na at 2.27 Å, where O had 1 Mo at 1.75 Å and 1 Na at 2.28 Å. At a charge of 0, with one unpaired electron and 86% of the atoms' spin on one Mo, it has 1 Mo at 1.98 Å and 1 Na at 2.35 Å, where O had 1 Mo at 1.75 Å and 1 Na at 2.28 Å, and lies 0.4 Å off the site. At a charge of −1, with two unpaired electrons and 79% of the atoms' spin on one Mo, it has 1 Mo at 2.11 Å and 3 Na at 2.34 to 2.60 Å, where O had 1 Mo at 1.75 Å and 1 Na at 2.28 Å, and lies 0.4 Å off the site, and one Na atom has moved 0.7 Å towards the defect's site.", "Where a closed shell's last filled and first empty orbitals lay close in energy and were at least partly localised, our DFT code relaxed it in r²SCAN both without spin and as a triplet. For the charge of −1, where they lay 0.96 eV apart, the triplet was then relaxed in VASP too, and there it lies 0.01 eV lower than the closed shell, and so takes its place. So the spin at −1 is unsure in r²SCAN. Our DFT code then ran HSE06 on both spins, each held at its own structure in r²SCAN. The higher spin's energy is VASP's for the closed shell plus our DFT code's difference, and its atoms' spins are our DFT code's, by Hirshfeld's partition. In HSE06 the triplet at −1 is 0.16 eV lower than the closed shell, and takes its place. No state with opposed spins and no net moment was sought.", "Each charge's spin was chosen at a k-point that splits degenerate levels, and in PBEsol unless another came close there or a triplet was run as above, so a higher one may be the true one. Only the nearest neighbours are listed, so longer bonds may be left out."]}, "run_times": {"this_property": ["Our DFT code, r²SCAN single point (52 atoms, 16 k-points): 37 s on 4 vCPUs (Intel Xeon).", "Our DFT code, HSE06 single point with band energies (52 atoms, 16 k-points, bands at 2 k-points): 4.6 min on 32 vCPUs (Intel Xeon).", "Our DFT code, r²SCAN single point with band energies (52 atoms, 45 k-points, bands at 4 k-points): 22 s on 16 vCPUs (Intel Xeon).", "Our DFT code, r²SCAN DFPT Γ-point phonons, permittivity and Born charges with their ground state (52 atoms, 16 k-points, further k-points of its own for the field's response): 9.2 min on 16 vCPUs (Intel Xeon).", "pydefect, finite-size charge corrections, 16 runs: 2 to 5 s each on 4 vCPUs, summing to 44 s.", "Our DFT code, r²SCAN relaxation of a supercell's atoms, to compare its spins (104 atoms, 1 k-point, 3 steps): 2.8 min on 4 vCPUs (Intel Xeon).", "Our DFT code, r²SCAN relaxation of a supercell's atoms, to compare its spins (104 atoms, 1 k-point, spin-polarised, 7 steps): 3.1 min on 16 vCPUs (Intel Xeon).", "Our DFT code, HSE06 single point of a supercell, to compare its spins, 2 runs (104 atoms, 1 k-point): 5.6 min and 12 min (spin-polarised) on 4 vCPUs (Intel Xeon).", "Its runs, timed or not, include those on the perfect crystal, and the semilocal search for the defect's structures."]}}